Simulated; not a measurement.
{"formula": "NaSr2CeS4", "space_group": "P2/m", "property": "electric field gradients and quadrupole couplings", "method": {"name": "r²SCAN+rVV10", "program": "dft", "known_error": "In our tests on 74 crystals, none a known magnet or with a U, 83 quadrupole couplings lay typically 10% from the measured ones, but small ones can be far off, and in four salts with nearly degenerate d orbitals Fe's Mössbauer splittings were mostly 1.6 to 3 times too large."}, "notes": ["The gradients are for atoms at rest. Vzz is the tensor's principal value of largest size. A coupling is the size of eQVzz/h, for the isotope's tabulated quadrupole moment Q (Stone, IAEA, INDC(NDS)-0833, 2021). A site's number counts its element's sites in the structure's order.", "Spin–orbit coupling is left out, which can move the gradients at and beside Ce. In our tests it moved some heavy elements' by next to nothing, and Bi's in Bi₂Se₃ by over half.", "The gradients are those of the magnetic state, whose order, uneven filling of the orbitals or slight distortion can give a site a gradient or an asymmetry that the structure's symmetry forbids. Where it makes a site's atoms differ, the largest is given. An NQR line leaves out the hyperfine field of that order, which would split it.", "The remaining notes are on the crystal's structure and ground state.", "r²SCAN leaves the 4f electron of trivalent Ce at the Fermi level, which can make an insulator a metal. A partly filled 4f shell has several states in r²SCAN, and a calculation can end in one that is up to 0.1 eV per atom above the lowest.", "Beside the open 4f shell of trivalent Ce, Eu or Yb, the gap in r²SCAN+rVV10 usually opens at the 4f levels, and was 4 to 8 times too narrow in our tests on five oxides.", "r²SCAN+rVV10 can choose the wrong magnetic order, or give one to a crystal that really has none."], "caution": "The crystal's structure or ground state is in some doubt; see the notes after the results.", "values": {"sites": {"Na": {"Vzz_1e21_V_per_m2": 0.118, "asymmetry": 0.45, "Vzz_axis": "at 43° to its shortest bond (to S)", "isotope": "23Na", "quadrupole_coupling_size_MHz": 0.296, "highest_NQR_line_MHz": 0.153}, "Sr1": {"Vzz_1e21_V_per_m2": -2.11, "asymmetry": 0.44, "isotope": "87Sr", "quadrupole_coupling_size_MHz": 15.6, "highest_NQR_line_MHz": 2.56}, "Sr2": {"Vzz_1e21_V_per_m2": 1.84, "asymmetry": 0.16, "isotope": "87Sr", "quadrupole_coupling_size_MHz": 13.6, "highest_NQR_line_MHz": 2.26}, "Ce": {"Vzz_1e21_V_per_m2": null}, "S1": {"Vzz_1e21_V_per_m2": -1.63, "asymmetry": 0.07, "isotope": "33S", "quadrupole_coupling_size_MHz": 2.73, "highest_NQR_line_MHz": 1.37}, "S2": {"Vzz_1e21_V_per_m2": 0.4, "asymmetry": 0.46, "isotope": "33S", "quadrupole_coupling_size_MHz": 0.679, "highest_NQR_line_MHz": 0.351}}}, "structure": {"cell": {"a": 7.176, "b": 4.208, "c": 7.204, "beta": 108.84}, "sites": [["Na", "1a", 0, 0, 0], ["Sr", "1f", 0, 0.5, 0.5], ["Sr", "1g", 0.5, 0, 0.5], ["Ce", "1e", 0.5, 0.5, 0], ["S", "2m", 0.2575, 0, 0.7617], ["S", "2n", 0.2582, 0.5, 0.244]], "relaxed_in": "r²SCAN+rVV10", "starting_structure": "a calculated one from the Alexandria database"}, "ground_state": {"method": "r²SCAN+rVV10", "program": "dft", "energy_above_hull_meV_per_atom": 30, "magnetic_order": "antiferromagnetic", "kind_of_order_is_decided_in_this_method": false}, "notes_on_the_results": {"notes": ["In 10²¹ V/m², Vzz comes out as −7.22 (asymmetry 0.35) at Ce. That isn't given as a value, since the f shell may be partly filled, and this calculation can't be relied on for which of its orbitals are filled.", "The remaining notes are on the crystal's structure and ground state.", "The magnetic order is undecided, since the states that were compared may fill their orbitals differently."]}, "run_times": {"this_property": ["r²SCAN+rVV10 single point with electric field gradients (16 atoms, 120 k-points, spin-polarised): 73 s on 16 vCPUs (Intel Xeon)."]}}